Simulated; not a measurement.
{"formula": "C20H24CuN18O8", "space_group": "P-1", "property": "orbital make-up of the electronic states", "method": {"name": "r²SCAN+rVV10, with Löwdin's projections of the states", "program": "our DFT code", "known_error": "In our tests on 61 crystals, our DFT code and VASP agreed within 0.05 eV on a centre and 1 point on a share nine times in ten, but another choice of orbitals often changes a share by 10 to 60% of itself, and typically moves a centre by 0.1 eV, or by 0.3 for an early metal's d and 0.7 for a metal's p."}, "notes": ["Our DFT code projects the states on free atoms' orbitals, made orthogonal by Löwdin's method, and our own script averages over energy, so counts and shares are approximate.", "A shell's centre is the mean energy of the middle 80% of its filled states, over all its element's atoms, and its marks are the means around their 10% and 90% points. Its count includes its share of the bonds, so a formally empty shell has one too.", "What a shell has below the lowest energy that is counted, as in the 2s bands of N, O and F, is left out, so its count can be short.", "Energies are from the valence-band top, and states are counted down to −12 eV. A shell may have gaps between its marks, so its centre is a mean and needn't be a level. Weight in a distant band can pull a mark far out, and the centre too.", "The shares of the highest filled and the lowest empty state are means over any states that are degenerate with them. Those within 0.3 eV can differ, since a flatter band nearby can outweigh that state.", "The rest of the states lies in shells that aren't named, such as most elements' outer s, or in no orbital, as between the atoms. Most metals' empty p shells aren't projected on, so their neighbours' counts and shares take in part of that weight.", "The remaining notes are on the crystal's structure and ground state.", "Without a U, the gap in r²SCAN+rVV10 of a compound with moments on an open d shell can be several times too narrow.", "r²SCAN+rVV10 can choose the wrong magnetic order, or give one to a crystal that really has none."], "caution": "The crystal's structure or ground state is in some doubt; see the notes after the results.", "values": {"filled_shells": {"Cu 3d": {"electrons_per_atom": 9.2, "centre_eV": -2.27, "lower_mark_eV": -4.8, "upper_mark_eV": -0.5}, "C 2p": {"electrons_per_atom": 2.7, "centre_eV": -5.09, "lower_mark_eV": -9.4, "upper_mark_eV": -1.3}, "O 2p": {"electrons_per_atom": 4.6, "centre_eV": -3.45, "lower_mark_eV": -8.1, "upper_mark_eV": -0.8}, "N 2p": {"electrons_per_atom": 2.7, "centre_eV": -5.12, "lower_mark_eV": -9.5, "upper_mark_eV": -2.3}, "H 1s": {"electrons_per_atom": 0.6, "centre_eV": -6.17, "lower_mark_eV": -9.6, "upper_mark_eV": -3.1}}, "shares_within_0.3_eV_of_the_valence_band_top_percent": {"Cu 3d": 61, "O 2p": 28, "N 2p": 6, "C 2p": 1, "the rest": 5}, "shares_within_0.3_eV_of_the_conduction_band_bottom_percent": {"Cu 3d": 62, "N 2p": 23, "C 2p": 1, "the rest": 13}, "shares_of_the_highest_filled_state_percent": {"Cu 3d": 61, "O 2p": 28, "N 2p": 6, "C 2p": 1, "the rest": 5}, "shares_of_the_lowest_empty_state_percent": {"Cu 3d": 63, "N 2p": 23, "C 2p": 1, "the rest": 13}, "other_spins_edge_below_the_valence_band_top_eV": 0.35, "other_spins_edge_above_the_conduction_band_bottom_eV": 1.9, "top_and_bottom_have_opposite_spins": false}, "structure": {"cell": {"a": 7.737, "b": 9.461, "c": 10.692, "alpha": 76.54, "beta": 67.53, "gamma": 71.57}, "sites": [["Cu", "1a", 0, 0, 0], ["C", "2i", 0.1268, 0.5048, 0.6436], ["C", "2i", 0.1617, 0.3778, 0.5845], ["C", "2i", 0.2056, 0.6234, 0.5667], ["C", "2i", 0.2335, 0.8099, 0.1796], ["C", "2i", 0.2769, 0.3685, 0.4485], ["C", "2i", 0.3029, 0.2368, 0.3816], ["C", "2i", 0.3252, 0.613, 0.4312], ["C", "2i", 0.3619, 0.485, 0.3732], ["C", "2i", 0.4014, 0.8426, 0.821], ["C", "2i", 0.4189, 0.7364, 0.3472], ["O", "2i", 0.0637, 0.2399, 0.9252], ["O", "2i", 0.2255, 0.5497, 0.9212], ["O", "2i", 0.3058, 0.4792, 0.1046], ["O", "2i", 0.3774, 0.3184, 0.966], ["N", "2i", 0.1707, 0.9402, 0.1124], ["N", "2i", 0.2108, 0.9651, 0.7072], ["N", "2i", 0.2099, 0.0474, 0.1536], ["N", "2i", 0.2237, 0.9256, 0.8341], ["N", "2i", 0.3027, 0.4497, 0.9976], ["N", "2i", 0.2945, 0.9864, 0.2425], ["N", "2i", 0.3101, 0.838, 0.2606], ["N", "2i", 0.373, 0.9092, 0.6194], ["N", "2i", 0.4943, 0.8323, 0.6886], ["H", "2i", 0.0431, 0.6863, 0.0205], ["H", "2i", 0.0399, 0.5094, 0.7502], ["H", "2i", 0.1021, 0.2845, 0.6453], ["H", "2i", 0.1762, 0.249, 0.9396], ["H", "2i", 0.1782, 0.7226, 0.6127], ["H", "2i", 0.2277, 0.7006, 0.1689], ["H", "2i", 0.2346, 0.2717, 0.3032], ["H", "2i", 0.2421, 0.1494, 0.4555], ["H", "2i", 0.4265, 0.8078, 0.4105], ["H", "2i", 0.4586, 0.4759, 0.2688], ["H", "2i", 0.4662, 0.791, 0.8998], ["H", "2i", 0.4364, 0.3095, 0.7211]], "relaxed_in": "r²SCAN+rVV10", "starting_structure": "a measured one from the Crystallography Open Database"}, "ground_state": {"method": "r²SCAN+rVV10", "program": "our DFT code", "energy_above_hull_meV_per_atom": 383, "magnetic_order": "ferromagnetic", "kind_of_order_is_decided_in_this_method": false}, "notes_on_the_results": {"notes": ["The remaining notes are on the crystal's structure and ground state.", "Its volume ends 5% smaller than in the measured structure from which it began. The calculation leaves out thermal and zero-point expansion.", "The magnetic order is undecided, since the lowest states are too close to rank with confidence. The spins lie 7.7 Å or more apart and hardly couple, so they would be paramagnetic at all but the lowest temperatures."]}, "run_times": {"this_property": ["Our DFT code, r²SCAN+rVV10 single point with density of states (71 atoms, 36 k-points, 336-point k-mesh for the density of states, spin-polarised): 16 min on 16 vCPUs (AMD EPYC)."]}}